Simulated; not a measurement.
{"formula": "Y6AuZn5", "space_group": "Cmmm", "property": "orbital make-up of the electronic states", "method": {"name": "r²SCAN, with Löwdin's projections of the states", "program": "our DFT code", "known_error": "In our tests on 61 crystals, our DFT code and VASP agreed within 0.05 eV on a centre and 1 point on a share nine times in ten, but another choice of orbitals often changes a share by 10 to 60% of itself, and typically moves a centre by 0.1 eV, or by 0.3 for an early metal's d and 0.7 for a metal's p."}, "notes": ["Our DFT code projects the states on free atoms' orbitals, made orthogonal by Löwdin's method, and our own script averages over energy, so counts and shares are approximate.", "A shell's centre is the mean energy of the middle 80% of its filled states, over all its element's atoms, and its marks are the means around their 10% and 90% points. Its count includes its share of the bonds, so a formally empty shell has one too.", "In our tests against measurement (in arXiv:1505.05245 and arXiv:2007.11150), r²SCAN put the d states of Zn and Cd 1.6 to 3.2 eV too high.", "Energies are from the Fermi level, and states are counted down to −12 eV, or −17 for Y 4d and Zn 3d. A shell may have gaps between its marks, so its centre is a mean and needn't be a level. Weight in a distant band can pull a mark far out, and the centre too.", "Densities of states are of both spins, and are converged to about 5%, except beside narrow peaks and in dips. Those at the Fermi level are averaged over about 0.1 eV, so beside a steep edge they take in its tail.", "The rest of the states lies in shells that aren't named, such as most elements' outer s, or in no orbital, as between the atoms. Most metals' empty p shells aren't projected on, so their neighbours' counts and shares take in part of that weight.", "The d shell of Y is wide enough to take in part of the neighbours' states, so its weight in the filled states and at the Fermi level can be too high.", "These states are calculated without spin–orbit coupling, which would split Au 5d."], "structure": {"cell": {"a": 5.052, "b": 15.144, "c": 7.119}, "sites": [["Y", "4k", 0, 0, 0.2494], ["Y", "8n", 0, 0.3337, 0.2507], ["Au", "2b", 0.5, 0, 0], ["Zn", "2c", 0.5, 0, 0.5], ["Zn", "4i", 0, 0.1723, 0], ["Zn", "4j", 0, 0.1679, 0.5]], "relaxed_in": "r²SCAN", "starting_structure": "a calculated one from the Alexandria database"}, "values": {"filled_shells": {"Y 4d": {"electrons_per_atom": 2.4, "centre_eV": -1.89, "lower_mark_eV": -5.0, "upper_mark_eV": -0.3}, "Au 5d": {"electrons_per_atom": 9.5, "centre_eV": -5.13, "lower_mark_eV": -5.4, "upper_mark_eV": -4.5}, "Zn 3d": {"electrons_per_atom": 9.9, "centre_eV": -7.23, "lower_mark_eV": -7.3, "upper_mark_eV": -7.1}}, "states_at_the_fermi_level_per_eV_per_atom": 0.76, "mean_states_per_eV_per_atom_in_ranges_from_the_fermi_level": {"−1.5 to 0 eV": 0.66, "−0.3 to 0 eV": 0.71, "0 to 0.3 eV": 0.77, "0 to 1.5 eV": 0.72}, "shares_at_the_fermi_level_percent": {"Y 4d": 72, "Zn 3d": 1, "Au 5d": 1, "the rest": 26}, "states_at_the_fermi_level_per_eV_per_atom_of_its_element": {"Y 4d": 1.09, "Au 5d": 0.084, "Zn 3d": 0.017}}, "ground_state": {"method": "r²SCAN", "program": "our DFT code", "energy_above_hull_meV_per_atom": 6, "magnetic_order": "none"}, "notes_on_the_results": {"notes": ["Within 1.5 eV of the Fermi level the density of states, per eV and atom and averaged over about 0.1 eV, is highest (1.25) at +1.45 eV. Within 1.5 eV of the Fermi level it is lowest (0.19) at +0.90 eV."]}, "run_times": {"this_property": ["Our DFT code, r²SCAN single point with density of states (12 atoms, 320 k-points, 1,764-point k-mesh for the density of states): 41 s on 16 vCPUs (AMD EPYC)."]}}